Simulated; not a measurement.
{"series": "on bare Ru(0001): first a precursor of Si dissociates at its bond to F; and in this step the two parts join again and leave", "what_changes": "the rest of the precursor", "about": "These values are gathered from the members' own records, and the series may have further members that aren't given here. A pair of members is compared in the methods that have both. The methods disagree on it if two put it in opposite orders, each by more than any stated margin, and it's otherwise too close to tell if one is within that margin. Signs are counted likewise. A percentage is null where the mean size is within the margin. Agreement between methods doesn't show that they're right.", "quantities": [{"quantity": "the reaction energy, in eV", "methods_and_checks": ["Plane-wave PAW DFT on slabs in the DFT code, with no zero-point terms. A learned potential proposed the structures, r²SCAN+rVV10 converged them, and any other method is a single point on those. This sort of step hasn't been checked against measurements. Where 17 of our saddles' energies from the gas were set against experiments, mostly for small molecules on silicon and metals, r²SCAN+rVV10 was off by 0.38 eV on average (70% of their mean size), and too low in 16. On the same structures the error was 0.30 eV (55%) in rev-vdW-DF2, 0.28 eV (51%) in RPBE. RPBE has no dispersion term, so can put a state that dispersion binds, as it does a large adsorbed molecule, far too high. The methods' agreement is therefore also counted without it."], "members": [{"member": "SiF₄", "note": "Its own record lists a doubt. No saddle was sought for its molecule's release from the metal.", "r²SCAN+rVV10": 0.46, "rev-vdW-DF2": 0.15, "RPBE": -0.75}, {"member": "SiMe₃F", "r²SCAN+rVV10": 0.64, "rev-vdW-DF2": 0.27, "RPBE": -1.23}], "agreement": {"margin": 0.03, "all methods but RPBE": {"on_each_member's_sign": {"agree": 2, "disagree": 0}, "on_each_pair's_order": {"agree": 1, "disagree": 0}}, "all methods": {"on_each_member's_sign": {"agree": 0, "disagree": 2}, "on_each_pair's_order": {"agree": 0, "disagree": 1}}, "rev-vdW-DF2 against r²SCAN+rVV10": {"on_each_member's_sign": {"agree": 2, "disagree": 0}, "on_each_pair's_order": {"agree": 1, "disagree": 0}, "mean_difference": -0.34, "mean_absolute_difference_as_percent_of_the_mean_size": 61.8, "mean_absolute_difference_in_changes_between_members_as_percent_of_their_mean_size": 33.3}, "RPBE against r²SCAN+rVV10": {"on_each_member's_sign": {"agree": 0, "disagree": 2}, "on_each_pair's_order": {"agree": 0, "disagree": 1}, "mean_difference": -1.54, "mean_absolute_difference_as_percent_of_the_mean_size": 280.0, "mean_absolute_difference_in_changes_between_members_as_percent_of_their_mean_size": 366.7}}}]}